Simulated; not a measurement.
{"formula": "YCrO4", "space_group": "I4_1/amd", "property": "the elastic constants, and the bulk, shear and Young's moduli", "method": {"name": "small strains, starting from the crystal as relaxed in LAK", "program": "VASP 6.6.1", "run_in": "LAK", "as_run": ["VASP strained the relaxed crystal, in LAK."], "in_general": "The cell is strained slightly along each independent direction, its atoms are relaxed, and the elastic constants are read from the stresses, in the ground state's own method and magnetic order. The moduli are Hill's means for a dense polycrystal at 0 K. They say how a perfect crystal gives at first, and nothing of when it yields or breaks. Our DFT code, VASP or ABINIT gives the forces and stresses, and our own scripts fit the constants to them. Outside our DFT code they also relax the atoms, and they correct VASP's stress for its cutoff.", "caveats": ["The ground state's runs didn't search the filling of the open d or f shell, so a state of lower energy, perhaps with a gap, may have been missed."]}, "notes": ["VASP strained the relaxed crystal, in LAK."], "caution": "Some of these results are doubtful; see the notes after them.", "values": {"bulk_modulus_in_GPa": null, "shear_modulus_in_GPa": null, "Young's_modulus_in_GPa": null}, "structure": {"origin_choice": 2, "cell": {"a": 7.164, "c": 6.297}, "sites": [["Y", "4a", 0, 0.75, 0.125], ["Cr", "4b", 0, 0.25, 0.375], ["O", "16h", 0, 0.0665, 0.203]], "relaxed_in": "LAK", "starting_structure": "a measured one from the Crystallography Open Database"}, "notes_on_the_results": {"notes": ["Stiffness: no reliable result. A strained cell lies 5.4 meV per atom lower than it would if its stress were linear in the strain, so the stresses give no reliable elastic constants. That can happen where a strain lets an open shell's orbitals or spins settle into another state, or where the crystal is near an instability.", "A linear fit to the stresses all the same gives, in GPa, C₁₁ = 210, C₁₂ = 86.6, C₁₃ = 90.4, C₃₃ = 319, C₄₄ = 49.7, C₆₆ = 27.3 (atoms relaxed under strains of about 2%, x along a and y in the plane of a and b). Hill's mean of those gives a bulk modulus of 139 GPa and a shear modulus of 52.4 GPa. These numbers may be far off, and don't count as results."]}, "run_times": {"this_calculation": ["The learned potential PET-OMat, finite-difference Hessian to precondition DFT's relaxation, 5 runs (12 atoms): 12 to 13 s each on 4 vCPUs (AMD EPYC), summing to 62 s.", "VASP, LAK relaxation in a fixed cell for the elastic constants, 5 runs (12 atoms, 10×10×10 k-mesh, spin-polarised): from 12 min (2 steps) to 89 min (5 steps) on 32 vCPUs (AMD EPYC), summing to 4.7 h.", "Together these used 151 vCPU-hours."]}}